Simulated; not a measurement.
{"formula": "ScPtSb", "space_group": "F-43m", "property": "effective masses", "method": {"name": "r²SCAN without spin–orbit coupling or phonons, as the bare bands' conductivity masses, averaged over each edge's carriers at 300 K", "program": "The DFT code and BoltzTraP2 26.3.1", "known_error": "In our tests against HSE06 with spin–orbit coupling, r²SCAN's mean masses were 8% off for the electrons of 12 semiconductors and 13% off for the holes of nine, which were mostly too light."}, "notes": ["The distance to the next band is the least at one k-point, among the states within 0.1 eV of the edge.", "Spin–orbit coupling on its heavy atoms can change the masses markedly.", "Spin–orbit coupling splits a degenerate valence top, and in our tests on nine cubic crystals made the holes' density-of-states mass 1.8 times lighter.", "The remaining notes are on the crystal's structure and ground state.", "With spin–orbit coupling a gap in r²SCAN is usually too narrow, so it needn't be nearer the real one than the gap without."], "caution": "The crystal's structure or ground state is in some doubt; see the notes after the results.", "values": {"electron_mass_mₑ": 1.1, "electron_density_of_states_mass_mₑ": 2.8, "effective_density_of_conduction_states_at_300_K_per_cm3": 1.2e+20, "conduction_bottom_at": "X", "distance_to_the_next_conduction_band_eV": 0.77, "hole_mass_mₑ": 0.35, "hole_density_of_states_mass_mₑ": 1.2, "effective_density_of_valence_states_at_300_K_per_cm3": 3.4e+19, "valence_top_at": "Γ", "distance_to_the_next_valence_band_eV": 0.0}, "structure": {"cell": {"a": 6.352}, "sites": [["Sc", "4a", 0, 0, 0], ["Pt", "4c", 0.25, 0.25, 0.25], ["Sb", "4b", 0.5, 0.5, 0.5]], "relaxed_in": "r²SCAN", "starting_structure": "a calculated one from the Materials Project"}, "ground_state": {"method": "r²SCAN", "program": "dft", "energy_above_hull_meV_per_atom": 0, "magnetic_order": "none"}, "notes_on_the_results": {"notes": ["Three bands meet at the valence top.", "The remaining notes are on the crystal's structure and ground state.", "Without spin–orbit coupling, a narrow gap in r²SCAN of a compound of Sb, Te, Hg or Tl can be too wide as well as too narrow."]}, "run_times": {"this_property": ["r²SCAN single point with band energies, 6 runs (3 atoms, 7×7×7 k-mesh): from 3 s (bands at 35 k-points) to 9 s (bands at 216 k-points) on 4 vCPUs, summing to 39 s.", "BoltzTraP2, band interpolation and Boltzmann transport (3 atoms, 4 bands, 505 irreducible k-points): 26 s on 4 vCPUs (Intel Xeon).", "Together these used 4.3 vCPU-minutes."]}}